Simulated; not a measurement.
{"formula": "RbNaMgO2", "space_group": "C2/c", "property": "spin–orbit splittings at the band edges", "method": {"name": "r²SCAN with spin–orbit coupling", "program": "dft", "known_error": "In our tests on 11 semiconductors with no atom heavier than tellurium, r²SCAN's split-off energies were typically 5% under the measured ones (in Carrier and Wei, arXiv:cond-mat/0403409), while its gaps are usually too narrow, and its spin splittings have had only one test against measurement (Sakano et al., arXiv:1205.3005)."}, "notes": ["The bands, and so the gap, were made self-consistent with spin–orbit coupling, with no atom moved.", "The crystal has an inversion, which with time reversal keeps every level twofold, so no band's spins are split.", "Coordinates of k are in the reciprocal axes of the conventional cell.", "The remaining notes are on the crystal's structure and ground state.", "The gap in r²SCAN is typically 20 to 30% too narrow, by our tests."], "structure": {"cell": {"a": 6.739, "b": 10.09, "c": 5.498, "beta": 122.23}, "sites": [["Rb", "4e", 0, 0.1261, 0.25], ["Na", "4e", 0, 0.7697, 0.25], ["Mg", "4e", 0, 0.4937, 0.25], ["O", "8f", 0.1715, 0.3947, 0.1069]], "relaxed_in": "r²SCAN", "starting_structure": "a calculated one, made by putting other elements into a structure from the Materials Project or the Crystallography Open Database and relaxing it with the learned potential PET-OMat"}, "values": {"r²SCAN_gap_without_the_coupling_eV": 3.45, "r²SCAN_gap_with_the_coupling_eV": 3.44, "valence_top_at": "near k = (0.12, 0, −0.06)", "conduction_bottom_at": "Γ", "valence_spin_splitting_meV": 0, "valence_spin_splitting_coefficient_α_eV_Å": 0, "conduction_spin_splitting_meV": 0, "conduction_spin_splitting_coefficient_α_eV_Å": 0}, "ground_state": {"method": "r²SCAN", "program": "dft", "energy_above_hull_meV_per_atom": 0, "magnetic_order": "none"}, "notes_on_the_results": {"notes": ["Without the coupling, neither edge is a threefold level that lies clear of the other bands, so no split-off energy is given."]}, "run_times": {"this_property": ["r²SCAN+SOC single point with band energies (10 atoms, 60 k-points, with a search for the band edges over many further k-points): 9 s on 16 vCPUs (AMD EPYC)."]}}